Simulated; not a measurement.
{"formula": "TiFe", "space_group": "Pm-3m", "property": "the elastic constants, and the bulk, shear and Young's moduli", "method": {"name": "small strains, starting from the crystal as relaxed in BLYP", "program": "our DFT code", "run_in": "BLYP", "as_run": ["Our DFT code strained the relaxed crystal, in BLYP."], "in_general": "The cell is strained slightly along each independent direction, its atoms are relaxed, and the elastic constants are read from the stresses, in the ground state's own method and magnetic order. The moduli are Hill's means for a dense polycrystal at 0 K. They say how a perfect crystal gives at first, and nothing of when it yields or breaks. Our DFT code, VASP or ABINIT gives the forces and stresses, and our own scripts fit the constants to them. Outside our DFT code they also relax the atoms, and they correct VASP's stress for its cutoff."}, "notes": ["Our DFT code strained the relaxed crystal, in BLYP."], "values": {"bulk_modulus_in_GPa": 179, "shear_modulus_in_GPa": 84, "Young's_modulus_in_GPa": 219}, "structure": {"cell": {"a": 2.985}, "sites": [["Ti", "1a", 0, 0, 0], ["Fe", "1b", 0.5, 0.5, 0.5]], "relaxed_in": "BLYP", "starting_structure": "a measured one from the Crystallography Open Database"}, "notes_on_the_results": {"notes": ["Elastic constants in GPa (atoms relaxed under strains of about 2%): C₁₁ = 352, C₁₂ = 92.3, C₄₄ = 62.8.", "A polycrystal, by Hill's mean: bulk modulus 179 GPa, shear modulus 84.3 GPa, Young's modulus 219 GPa, Poisson's ratio 0.30."]}, "run_times": {"this_calculation": ["Our DFT code, BLYP relaxation in a fixed cell for the elastic constants, 2 runs (2 atoms, 27×27×27 k-mesh, 1 step): 5 to 37 s each on 16 vCPUs."]}}